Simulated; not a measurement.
{"formula": "VAl3", "space_group": "I4/mmm", "property": "orbital make-up of the electronic states", "method": {"name": "r²SCAN, with Löwdin's projections of the states", "program": "our DFT code", "known_error": "In our tests on 61 crystals, our DFT code and VASP agreed within 0.05 eV on a centre and 1 point on a share nine times in ten, but another choice of orbitals often changes a share by 10 to 60% of itself, and typically moves a centre by 0.1 eV, or by 0.3 for an early metal's d and 0.7 for a metal's p."}, "notes": ["Our DFT code projects the states on free atoms' orbitals, made orthogonal by Löwdin's method, and our own script averages over energy, so counts and shares are approximate.", "A shell's centre is the mean energy of the middle 80% of its filled states, over all its element's atoms, and its marks are the means around their 10% and 90% points. Its count includes its share of the bonds, so a formally empty shell has one too.", "Energies are from the Fermi level, and states are counted down to −17 eV. A shell may have gaps between its marks, so its centre is a mean and needn't be a level. Weight in a distant band can pull a mark far out, and the centre too.", "Densities of states are of both spins, and are converged to about 5%, except beside narrow peaks and in dips. Those at the Fermi level are averaged over about 0.1 eV, so beside a steep edge they take in its tail.", "The rest of the states lies in shells that aren't named, such as most elements' outer s, or in no orbital, as between the atoms. Most metals' empty p shells aren't projected on, so their neighbours' counts and shares take in part of that weight.", "The remaining notes are on the crystal's structure and ground state.", "A crystal with this formula and space group has been made, but this one began from another, predicted structure, and needn't have the same arrangement of atoms."], "caution": "The crystal's structure or ground state is in some doubt; see the notes after the results.", "values": {"filled_shells": {"V 3d": {"electrons_per_atom": 4.2, "centre_eV": -1.83, "lower_mark_eV": -4.4, "upper_mark_eV": -0.4}, "Al 3p": {"electrons_per_atom": 2.2, "centre_eV": -4.4, "lower_mark_eV": -8.7, "upper_mark_eV": -1.5}}, "states_at_the_fermi_level_per_eV_per_atom": 0.49, "mean_states_per_eV_per_atom_in_ranges_from_the_fermi_level": {"−1.5 to 0 eV": 0.44, "−0.3 to 0 eV": 0.43, "0 to 0.3 eV": 0.44, "0 to 1.5 eV": 0.74}, "shares_at_the_fermi_level_percent": {"V 3d": 68, "Al 3p": 19, "the rest": 12}, "states_at_the_fermi_level_per_eV_per_atom_of_its_element": {"V 3d": 1.33, "Al 3p": 0.13}}, "structure": {"cell": {"a": 3.788, "c": 16.153}, "sites": [["V", "4e", 0, 0, 0.123], ["Al", "4c", 0, 0.5, 0], ["Al", "4d", 0, 0.5, 0.25], ["Al", "4e", 0, 0, 0.3766]], "relaxed_in": "r²SCAN", "starting_structure": "a calculated one from the Alexandria database"}, "ground_state": {"method": "r²SCAN", "program": "our DFT code", "energy_above_hull_meV_per_atom": 77, "magnetic_order": "none"}, "notes_on_the_results": {"notes": ["Within 1.5 eV of the Fermi level the density of states, per eV and atom and averaged over about 0.1 eV, is highest (1.66) at +0.85 eV. It stays above half of that from +0.53 to +1.03 eV. Within 1.5 eV of the Fermi level it is lowest (0.33) at +1.25 eV.", "The remaining notes are on the crystal's structure and ground state.", "The crystal lies 77 meV per atom above another structure of this formula, one from the Materials Project in space group I4/mmm too but with its atoms arranged differently."]}, "run_times": {"this_property": ["Our DFT code, r²SCAN single point with density of states (8 atoms, 10×10×10 k-mesh, 18×18×18 k-mesh for the density of states): 14 s on 16 vCPUs (Intel Xeon)."]}}